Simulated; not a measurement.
{"formula": "CuV2Se2S2", "space_group": "F-43m", "property": "orbital make-up of the electronic states", "method": {"name": "r²SCAN, with Löwdin's projections of the states", "program": "our DFT code", "known_error": "In our tests on 61 crystals, our DFT code and VASP agreed within 0.05 eV on a centre and 1 point on a share nine times in ten, but another choice of orbitals often changes a share by 10 to 60% of itself, and typically moves a centre by 0.1 eV, or by 0.3 for an early metal's d and 0.7 for a metal's p."}, "notes": ["Our DFT code projects the states on free atoms' orbitals, made orthogonal by Löwdin's method, and our own script averages over energy, so counts and shares are approximate.", "A shell's centre is the mean energy of the middle 80% of its filled states, over all its element's atoms, and its marks are the means around their 10% and 90% points. Its count includes its share of the bonds, so a formally empty shell has one too.", "Energies are from the Fermi level, and states are counted down to −12 eV, or −17 for V 3d, Se 4p and S 3p. A shell may have gaps between its marks, so its centre is a mean and needn't be a level. Weight in a distant band can pull a mark far out, and the centre too.", "Densities of states are of both spins, and are converged to about 5%, except beside narrow peaks and in dips. Those at the Fermi level are averaged over about 0.1 eV, so beside a steep edge they take in its tail.", "The rest of the states lies in shells that aren't named, such as most elements' outer s, or in no orbital, as between the atoms. Most metals' empty p shells aren't projected on, so their neighbours' counts and shares take in part of that weight.", "These states are calculated without spin–orbit coupling, which would split Se 4p.", "The remaining notes are on the crystal's structure and ground state.", "Without a U, r²SCAN can turn an insulating sulfide or selenide with moments into a metal, as r²SCAN did GaV₄S₈ in our tests, though most such metals had no gap in HSE06 either.", "r²SCAN can give a metal moments that are too large, or that the real one lacks, and can choose the wrong order."], "caution": "Some of these results are doubtful; see the notes after them.", "values": {"filled_shells": {"Cu 3d": {"electrons_per_atom": 9.6, "centre_eV": -2.64, "lower_mark_eV": -4.6, "upper_mark_eV": -1.3}, "V 3d": {"electrons_per_atom": 3.7, "centre_eV": -2.5, "lower_mark_eV": -6.1, "upper_mark_eV": -0.7}, "Se 4p": {"electrons_per_atom": 4.6, "centre_eV": -3.25, "lower_mark_eV": -5.5, "upper_mark_eV": -1.1}, "S 3p": {"electrons_per_atom": 4.6, "centre_eV": -4.48, "lower_mark_eV": -6.2, "upper_mark_eV": -2.1}}, "states_at_the_fermi_level_per_eV_per_atom": 0.21, "mean_states_per_eV_per_atom_in_ranges_from_the_fermi_level": {"−1.5 to 0 eV": 0.55, "−0.3 to 0 eV": 0.12, "0 to 0.3 eV": 0.74, "0 to 1.5 eV": 0.56}, "shares_at_the_fermi_level_percent": {"V 3d": 80, "S 3p": 8, "Se 4p": 8, "Cu 3d": 2, "the rest": 1}, "states_at_the_fermi_level_per_eV_per_atom_of_its_element": {"Cu 3d": 0.036, "V 3d": 0.59, "Se 4p": 0.059, "S 3p": 0.061}}, "structure": {"cell": {"a": 10.09}, "sites": [["Cu", "4a", 0, 0, 0], ["Cu", "4c", 0.25, 0.25, 0.25], ["V", "16e", 0.6114, 0.6114, 0.6114], ["Se", "16e", 0.8659, 0.8659, 0.8659], ["S", "16e", 0.3782, 0.3782, 0.3782]], "relaxed_in": "r²SCAN", "starting_structure": "a calculated one, made by putting other elements into a structure from the Materials Project or the Crystallography Open Database and relaxing it with the learned potential PET-OMat"}, "ground_state": {"method": "r²SCAN", "program": "our DFT code", "energy_above_hull_meV_per_atom": 19, "magnetic_order": "ferromagnetic"}, "notes_on_the_results": {"notes": ["Averaged over about 0.1 eV, the curve that gives the ranges' means has 0.518 at its own Fermi level, so the figures at the Fermi level depend much on how the states are smeared and sampled.", "Within 1.5 eV of the Fermi level the density of states, per eV and atom and averaged over about 0.1 eV, is highest (1.00) at +0.10 eV. It stays above half of that from −0.03 to +0.23 eV. Within 1.5 eV of the Fermi level it is lowest (0.11) at −0.15 eV."]}, "run_times": {"this_property": ["Our DFT code, r²SCAN single point with density of states (14 atoms, 6×6×6 k-mesh, 11×11×11 k-mesh for the density of states, spin-polarised): 51 s on 16 vCPUs (AMD EPYC)."]}}